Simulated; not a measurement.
{"formula": "BaCuSi2O6", "space_group": "I4_1/acd", "property": "effective masses", "method": {"name": "r²SCAN without spin–orbit coupling or phonons, as the bare bands' conductivity masses, averaged over each edge's carriers at 300 K", "program": "The DFT code and BoltzTraP2 26.3.1"}, "notes": ["A carrier's mass is the harmonic mean over directions.", "The distance to the next band is the least at one k-point, among the states within 0.1 eV of the edge.", "The moments are held in their order, which a real crystal may have lost at 300 K. Another order, even of nearly the same energy, can halve or double a heavy mass.", "Values are capped at 50 mₑ. A heavier mass is only rough, and the interpolation's noise can make it far too light.", "Coordinates of k are in the reciprocal axes of the conventional cell.", "The remaining notes are on the crystal's structure and ground state.", "r²SCAN can choose the wrong magnetic order, or give one to a crystal that really has none."], "caution": "Some of these results are doubtful; see the notes after them.", "values": {"electron_mass_mₑ": "over 50", "electron_masses_by_direction_mₑ": {"in the ab plane": "over 50", "along c": "over 50"}, "electron_density_of_states_mass_mₑ": 29, "effective_density_of_conduction_states_at_300_K_per_cm3": 3.9e+21, "conduction_bottom_at": "Γ", "distance_to_the_next_conduction_band_of_its_spin_eV": 0.0, "hole_mass_mₑ": 44, "hole_masses_by_direction_mₑ": {"in the ab plane": 30, "along c": "over 50"}, "hole_density_of_states_mass_mₑ": 25, "effective_density_of_valence_states_at_300_K_per_cm3": 3.1e+21, "valence_top_at": "near k = (0.47, 0.33, 0)", "distance_to_the_next_valence_band_of_its_spin_eV": 0.0}, "structure": {"origin_choice": 2, "cell": {"a": 9.97, "c": 22.554}, "sites": [["Ba", "16e", 0.2363, 0, 0.25], ["Cu", "16d", 0, 0.25, 0.0659], ["Si", "32g", 0.0014, 0.0258, 0.8746], ["O", "32g", 0.0326, 0.0593, 0.0667], ["O", "32g", 0.0349, 0.058, 0.6847], ["O", "32g", 0.1268, 0.122, 0.3578]], "relaxed_in": "r²SCAN", "starting_structure": "a measured one from the Crystallography Open Database"}, "ground_state": {"method": "r²SCAN", "program": "dft", "energy_above_hull_meV_per_atom": 0, "magnetic_order": "antiferromagnetic"}, "notes_on_the_results": {"notes": ["Electrons, whose edge lies at Γ: 130 mₑ in the ab plane and 2700 along c, with a harmonic mean of 190. Their density-of-states mass, with all bands and valleys, is 28.7 mₑ. At the edge's own wavevector, the next band of its spin lies 0.01 eV higher. Among the states within 0.1 eV of the edge, that vertical distance falls to zero.", "Holes, whose edge lies at a point near k = (0.47, 0.33, 0): 29.7 mₑ in the ab plane and 690 along c, with a harmonic mean of 43.6. Their density-of-states mass, with all bands and valleys, is 24.8 mₑ. Two bands of one spin meet at the edge, to within 5 meV.", "HSE06 puts the valence top at Γ, so the holes' masses may differ from these.", "The gap of these bands, 1.96 eV, is well under HSE06's, 4.25, but HSE06 can overstate the gaps of such compounds, so either may be the nearer.", "The remaining notes are on the crystal's structure and ground state.", "In rougher runs, whose k-points may differ, another magnetic order lies only 1.5 meV per Cu above the one that is given, and has a gap in r²SCAN that is about 0.3 eV narrower.", "Without a U, the gap in r²SCAN of a compound with moments on an open d shell can be several times too narrow."], "on_the_method": {"known_error": "We have no test on magnets or on bands as narrow as its electrons' and holes', whose masses depend strongly on the functional, and whose real carriers often hop as small polarons."}}, "run_times": {"this_property": ["r²SCAN single point with band energies, 7 runs (80 atoms, 32 k-points, spin-polarised): from 45 s (bands at 2 k-points) to 7.5 min (bands at 160 k-points) on 16 vCPUs (AMD EPYC), summing to 29 min.", "BoltzTraP2, band interpolation and Boltzmann transport (80 atoms, 16 bands, 58 irreducible k-points): 4 s on 4 vCPUs (AMD EPYC).", "Together these used 7.8 vCPU-hours."]}}